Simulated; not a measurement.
{"formula": "Na3In2RhO6", "space_group": "C2/m", "property": "Bader charges", "method": {"name": "r²SCAN, with Bader's analysis of the density", "program": "our DFT code", "known_error": "In our tests on over 100 crystals, our DFT code's and VASP's mean charges of an element differed by 0.01 e in the median, and by about 0.3 e at most, in perchlorates, where our DFT code's match a calculation with all the electrons."}, "notes": ["A Bader charge is not an oxidation state: in a salt it's usually smaller, and in an alloy it also counts how the atoms share the space.", "Our own script averages the atoms' charges, and gives any maximum of the density on a bond between two like atoms of a non-metal or metalloid to those atoms.", "The remaining notes are on the crystal's structure and ground state.", "The gap of an oxide of Zn, Cd, In or tetravalent Sn in r²SCAN is often half the real one."], "structure": {"cell": {"a": 5.533, "b": 9.577, "c": 5.661, "beta": 108.91}, "sites": [["Na", "2a", 0, 0, 0], ["Na", "4g", 0, 0.3387, 0], ["In", "4h", 0, 0.167, 0.5], ["Rh", "2d", 0, 0.5, 0.5], ["O", "4i", 0.2493, 0, 0.7086], ["O", "8j", 0.2298, 0.3402, 0.7113]], "relaxed_in": "r²SCAN", "starting_structure": "a calculated one from the Alexandria database"}, "values": {"mean_charges_e": {"Na": 0.87, "In": 1.87, "Rh": 1.27, "O": -1.27}, "mean_basin_volumes_Å3": {"Na": 7.8, "In": 11.8, "Rh": 12.4, "O": 13.7}}, "ground_state": {"method": "r²SCAN", "program": "our DFT code", "energy_above_hull_meV_per_atom": 9, "magnetic_order": "none"}, "run_times": {"this_property": ["Our DFT code, r²SCAN single point with Bader charges (12 atoms, 256 k-points): 27 s on 4 vCPUs (Intel Xeon)."]}}